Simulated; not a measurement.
{"formula": "ScVO2(SeO3)2", "space_group": "P2_1/c", "property": "point defect", "of": {"defect": "Sc vacancy"}, "method": {"name": "r²SCAN supercell at one k-point, searched from several starting structures in PBEsol, corrected for its size, and set against HSE06's band edges", "program": "VASP 6.6.1, with our DFT code for the band edges and the permittivity, and pydefect 0.10.1 for the correction"}, "notes": ["Charges from +3 to −3 were calculated, in a supercell of 96 atoms whose images lie 9.2 Å apart. There, at one mean-value k-point, away from Γ, VASP relaxed 73 defect structures with PBEsol, and then, with r²SCAN, the best at each charge that the defect held. A relaxation stops, often at its first step in the second functional, once it is predicted to gain under 4 meV more in the first or 8 meV in the second, and that gain is counted. One that runs out of steps may have up to 50 meV left. The size correction (after Kumagai and Oba) uses a static permittivity of 7.0 to 10.4 by axis.", "Only the nearest neighbours are listed, so longer bonds may be left out.", "The remaining notes are on the crystal's structure and ground state.", "A real form can lie above another if it is made at high pressure or temperature. DFT can also misrank two forms, as r²SCAN puts rutile above anatase, and hcp Co above bcc.", "In our tests on thirteen oxides of pentavalent V, the gap in r²SCAN was from 13% narrower than the measured one to 30% wider, and more often wider."], "caution": "Some of these results are doubtful; see the notes after them.", "values": {"stable_charges": null, "transition_levels": null, "formation_energy_with_fermi_level_at_valence_band_top_eV": null, "formation_energy_with_fermi_level_in_mid_gap_eV": null}, "structure": {"cell": {"a": 6.621, "b": 15.919, "c": 6.683, "beta": 92.87}, "sites": [["Sc", "4e", 0.0584, 0.1983, 0.3555], ["V", "4e", 0.3314, 0.0166, 0.3152], ["Se", "4e", 0.0417, 0.1049, 0.851], ["Se", "4e", 0.4338, 0.684, 0.9731], ["O", "4e", 0.0247, 0.1766, 0.0361], ["O", "4e", 0.07, 0.1818, 0.6776], ["O", "4e", 0.1205, 0.0688, 0.3676], ["O", "4e", 0.2088, 0.5809, 0.6926], ["O", "4e", 0.2511, 0.6836, 0.1374], ["O", "4e", 0.37, 0.2177, 0.3828], ["O", "4e", 0.4242, 0.0618, 0.1301], ["O", "4e", 0.4956, 0.5723, 0.9694]], "relaxed_in": "r²SCAN", "starting_structure": "a measured one from the Crystallography Open Database"}, "ground_state": {"method": "r²SCAN", "program": "our DFT code", "energy_above_hull_meV_per_atom": 7, "magnetic_order": "none"}, "notes_on_the_results": {"notes": ["The band edges are HSE06's, by our DFT code, 4.0 eV apart. Aligned by the mean electrostatic potential, HSE06's valence-band top lies 0.57 eV below r²SCAN's, and its conduction-band bottom 0.64 eV above r²SCAN's, whose gap is 2.75 eV with the supercell's settings. Unless it is said below, a deep level stays put while those edges move, so its depth changes by that edge's shift.", "The defect's levels aren't settled, since at a charge of +3 the whole cell rearranged. Started from the same rearrangement, the perfect supercell gains nothing that matters in PBEsol, so the rearrangement is the defect's own, and reaches too far for this cell.", "The study goes on without counting those runs of the defect, so none of the numbers below is settled. As the Fermi level rises through the gap, the defect's charge goes from +3 to +1, then −2, then −3. (+3/+1) lies 0.16 eV above the valence-band top and 3.80 eV below the conduction-band bottom. It takes more than one electron at once (negative U), and there the charge +2 lies 0.25 eV higher. (+1/−2) isn't settled: at a charge of 0, its hole might trap itself in so polar a crystal, and no distortion that would trap it was calculated. The charge of +1 may not be stable at all, since the state at a charge of 0 may lie lower. (−2/−3) lies 2.16 eV above the valence-band top and 1.80 eV below the conduction-band bottom: its hole traps itself on a single O (one with 1 Se neighbour). That comes from the closed shell's own orbital, counted from the band edge, which avoids the self-interaction that spreads such a carrier. This level moves with that edge, so HSE06's shift is no part of its depth.", "At a charge of −3, its 7 nearest O (at first 2.07 to 2.34 Å away) move by up to 0.5 Å outwards. At a charge of +1, one O atom nearby moves 1.6 Å, and then has 1 Se at 1.74 Å and 2 V at 2.00 to 2.15 Å, while 4 other O atoms move 0.9 to 1.3 Å, and two O have formed a bond of 1.43 Å. At a charge of +3, one O atom nearby moves 2.4 Å, into the empty site, and then has 2 O at 1.44 Å, while one other O atom moves 1.3 Å. At a charge of −2 the defect has the trapped hole. 74% of its orbital is on one O, with 14% on another O nearby. The first O's bond to Se, of 1.61 Å, lengthens by 0.09 Å. Another bond of 1.96 Å, between one O and one Se, shortens by 0.16 Å.", "Formation energy, not settled: 4.55 eV with the Fermi level in mid-gap (3.61 eV at the valence-band top and −1.20 eV at the conduction-band bottom), under the conditions of growth that favour the defect most, with a chemical potential, counted from the element at 0 K, of −8.62 eV for Sc, in equilibrium with O₂ gas at 1000 K and 1 bar, elemental Se and solid V₂O₃(SeO₃)₂ from the Materials Project. Under the conditions that favour it least, it costs 0.11 eV more. Where the energy is below zero, the defect would form until it had moved the Fermi level.", "At a charge of −2 the defect can capture an electron from the conduction-band bottom, which frees 1.80 eV. Its luminescence isn't settled, since its levels aren't, so these numbers are only for information. The atoms then move, by 6.4 amu^½ Å in mass-weighted distance, and give 1.15 eV to phonons, so the emission peaks at 0.65 eV. Of that relaxation, 0.29 eV is the correction for the cell's size, mostly for the ions' polarisation beyond it. The motion and its forces are only those within the cell. By the forces that set off that motion, the phonons' mean energy is 66 meV, and so the Huang–Rhys factor is 18. That makes the band 0.65 eV wide at half its height in the cold, and 0.70 eV at 300 K. The two states' parabolas cross 0.09 eV up, which is the classical barrier to capture without light. Any error in HSE06's gap passes into these energies.", "At a charge of +3 at least one starting structure didn't settle, or rearranged the whole cell, and is left out. At a charge of −1 or above, the vacancy's holes can bond the anions around it in many ways. So further starting structures brought those anions together, or moved one towards the empty site. The most promising new structures, if any, were also relaxed in r²SCAN, and count where it finds them clearly lower. A still lower one isn't ruled out. That near the valence-band top, and at so high a charge, (+3/+1) may not lie in the gap at all, given the error of the correction for the cell's size.", "These further numbers aren't settled. A state at a charge of 0 isn't counted, since this method can't put a further, loosely held hole on the same footing as the trapped first one. Another state at a charge of +3 isn't counted, since the whole cell rearranged. If they are counted, then by r²SCAN's own states, at +3, +2, +1, 0, −1, −2 and −3, without the trapped one, the metastable (0/−1) lies 1.02 eV above the valence-band top, (+1/−1) lies 1.54 eV above the valence-band top and the uncounted state at a charge of +3 misses being stable by 0.39 eV.", "The remaining notes are on the crystal's structure and ground state.", "The crystal lies 7 meV per atom above another structure of this formula, a measured one (COD 4336278) in space group P2_1/c too but with its atoms arranged differently."], "on_the_method": {"known_error": "This sort of defect wasn't checked systematically, but donors' levels deeper than 0.1 eV were 0.4 eV from measured ones on average, and anion vacancies' 0.6 eV; formation energies were 0.5 eV off for Schottky and Frenkel pairs, nearly all in halides, and a like calculation of neutral oxygen vacancies was 0.8 eV off."}}, "run_times": {"this_property": ["Our DFT code, r²SCAN single point (48 atoms, 16 k-points): 14 s on 16 vCPUs (AMD EPYC).", "Our DFT code, HSE06 single point with band energies (48 atoms, 16 k-points, bands at 1 k-point): 7.8 min on 32 vCPUs (AMD EPYC).", "Our DFT code, r²SCAN single point with band energies (48 atoms, 30 k-points, bands at 4 k-points): 20 s on 16 vCPUs (AMD EPYC).", "Our DFT code, r²SCAN DFPT Γ-point phonons, permittivity and Born charges with their ground state (48 atoms, 24 k-points, further k-points of its own for the field's response): 5.2 min on 16 vCPUs (AMD EPYC).", "pydefect, finite-size charge corrections, 92 runs: 2 to 11 s each on 4 vCPUs, summing to 4.8 min.", "Its runs, timed or not, include those on the perfect crystal, and any on an element, but not those behind its hull of competing phases."]}}